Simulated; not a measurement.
{"formula": "Y6C2OS3", "space_group": "C2/m", "property": "optical response and colour of a metal", "method": {"name": "r²SCAN", "program": "our DFT code", "known_error": "In our tests on 21 metals, its reflectance near 633 nm missed the measured one by 4 percentage points in the median, but by 19 to 28 in copper, TiN and AuAl₂, and in an earlier test by 38 in VN."}, "notes": ["The spectrum is that of independent particles, without local fields or spin–orbit coupling. The free electrons' damping isn't calculated, but taken as 0.1 eV. The transitions between bands are smeared by 0.1 eV, and their lifetimes, which would smooth peaks and dips, are left out.", "A reflectance is a flat surface's at normal incidence, and the colour is that of its mirror reflection in daylight. They and ε are means over polarisations. The film is free-standing and has that mean ε, and the sunlight is AM1.5G. The sphere is far smaller than the wavelength, and a value for a range is a mean over photon energy. The dip is the lowest clear local minimum from 390 to 750 nm, and its place is only rough.", "The lowest plasmon is taken as the first energy at which ε₁ rises through zero with an ε₂ under 2, or under 5 if that zero is sharp. The strongest peak of energy loss can lie far higher. Over 8 eV ε₁ often grazes zero, so the plasmon can be many eV wide, and another zero could have counted. Its energy hasn't been tested against measurement."], "structure": {"cell": {"a": 6.377, "b": 11.035, "c": 6.62, "beta": 108.71}, "sites": [["Y", "4i", 0.268, 0, 0.7859], ["Y", "8j", 0.2409, 0.1693, 0.2141], ["C", "4g", 0, 0.3332, 0], ["O", "2a", 0, 0, 0], ["S", "2d", 0, 0.5, 0.5], ["S", "4h", 0, 0.1658, 0.5]], "relaxed_in": "r²SCAN", "starting_structure": "a calculated one from the Alexandria database"}, "values": {"unscreened_plasma_energy_of_free_electrons_eV": 4.13, "least_unscreened_plasma_energy_over_polarisations_eV": 3.87, "polarisation_of_plasmon_and_onset": "none, as they are those of the mean ε", "lowest_plasmon_eV": 13.65, "interband_onset_eV": null, "reflectance_percent": {"450 nm": 25, "550 nm": 24, "633 nm": 17, "650 nm": 14}, "permittivity_at_633_nm": {"ε1": 4.7, "ε2": 2.2}, "dip_in_reflectance": {"wavelength_nm": 710, "reflectance_percent": 10}, "interband_ε2": {"0.5 eV": 5.1, "0.75 eV": 1.5, "1 eV": 1.8, "1.25 eV": 1.6, "1.5 eV": 1.7, "2 eV": 2.3, "3 eV": 4.6, "5 eV": 5.6}, "colour_CIELAB": {"L*": 55, "a*": -7, "b*": -3, "C*": 8}, "sunlight_absorbed_by_an_opaque_piece_percent": 60, "daylight_through_a_10_nm_film_percent": 63, "width_of_hyperbolic_range_eV": 0.0, "absorption_of_a_small_sphere_in_water_um2_per_um3": {"400 to 700 nm": 14, "700 to 1350 nm": 23}, "mean_interband_ε2_from_800_to_2500_nm": 1.9}, "ground_state": {"method": "r²SCAN", "program": "our DFT code", "energy_above_hull_meV_per_atom": 20, "magnetic_order": "none"}, "repeats": [{"of": "a metal's optical spectrum", "report": ["Where the record gives no value, any figure that this repeat has for it isn't a value either.", "Optical spectrum by independent particles, in VASP with r²SCAN, on the structure that r²SCAN relaxed in our DFT code, without local fields or spin–orbit coupling. It takes from our DFT code what the highest bands add to ε₁. The free electrons' damping isn't calculated, but taken as 0.1 eV. VASP smears the transitions by 0.25 eV, against 0.1 in our DFT code, so more of the lowest ones' absorption can show at 0.5 eV.", "The free electrons' plasma energy is 4.06 eV (4.3 at 7° from a, 4.0 along b and 3.8 nearly perpendicular to the ab plane). The plasmon is given for light polarised in the direction in which the crystal conducts best. That polarisation's ε₁ first rises through zero at 1.62 eV, but with an ε₂ of 2.4 that is too damped to count as a plasmon. With such a loss a zero counts only if its width is under a fifth of its energy, and this one's width is 0.41 eV. The lowest zero that is sharp, or has little loss, is the plasmon at 13.62 eV.", "The transitions between bands give a mean ε₂ of 13 at 0.5 eV, 2.8 at 1 eV, 2.9 at 2 eV, 4.5 at 3 eV and 5.7 at 5 eV. Up to 8 eV, it has a peak of 5.0 at 2.7 eV. For light polarised in the direction in which the crystal conducts best, their ε₂ is already over 1 at 0.3 eV, the lowest energy that is looked at, so no onset is given. A clear window, in which it stays under 1 just above the plasmon, is looked for only where the plasmon lies under 5 eV.", "At 633 nm (1.96 eV) the mean ε is 4.1 + 3.0i, which carries no surface plasmon at this wavelength, so that the quality −ε₁/ε₂ counts as 0, and a flat surface reflects 17%, as a mean over polarisations. With the polarisation, the reflectance runs from 16 to 20%, a contrast of 4 points.", "It reflects 24% at 450 nm, 23% at 550 nm and 16% at 650 nm, with a dip to 13% at 717 nm. In daylight that is a lightness L* of 54, with a* = −6 (red is positive and green negative) and b* = −3 (yellow is positive and blue negative), for a chroma of 7.", "An opaque piece absorbs 61% of sunlight (AM1.5G), and a free film 10 nm thick, with its ε averaged over directions, would pass 64% of daylight.", "A sphere of it in water, far smaller than the wavelength, has a cross-section for absorption, in μm² for each μm³, of 14 from 400 to 700 nm and 23 from 700 to 1350 nm, as means over photon energy. Between 0.5 and 5 eV its most prominent peak is at 1.35 eV, where it is 47 and ε is −3.2 + 2.1i for the polarisation that absorbs most. The sphere's plasmon needs ε₁ near −3.5 and a small ε₂.", "From 800 to 2500 nm the transitions between bands give a mean ε₂ of 3.6. Within that range their ε₂ is 13 at 0.5 eV, 3.7 at 0.75 eV, 2.8 at 1 eV, 2.3 at 1.25 eV and 1.9 at 1.5 eV.", "From 7.64 eV to 8 eV, the highest that is looked at, ε₁ is negative for one polarisation and positive for another, and that is the widest of several such stretches. But to count as hyperbolic it has to be larger in size than ε₂ in both, and no such range is 0.05 eV wide. Within that stretch it comes nearest at 7.80 eV, where ε is −0.48 + 7.7i nearly perpendicular to the ab plane and 0.41 + 6.6i along b.", "These values are from the mean of the spectra on several k-meshes, whose plasma energies are 4.0, 4.1 and 4.1 eV."]}], "notes_on_the_results": {"notes": ["The free electrons' plasma energy is 4.13 eV (4.3 along b, 4.2 along a and 3.9 perpendicular to the ab plane). The mean ε₁ first rises through zero at 1.52 eV, but with an ε₂ of 2.2 that is too damped to count as a plasmon. With such a loss a zero counts only if its width is under a fifth of its energy, and this one's width is 0.41 eV. The lowest zero that is sharp, or has little loss, is the plasmon at 13.65 eV.", "Up to 8 eV, the mean ε₂ of the transitions between bands has a local peak of 5.3 at 2.7 eV. It is already over 1 at 0.3 eV, the lowest energy that is looked at, so no onset is given. A clear window, in which it stays under 1 just above the plasmon, is looked for only where the plasmon lies under 5 eV.", "At 633 nm, depending on the polarisation, the reflectance runs from 15 to 18%, a contrast of 3 points.", "Between 0.5 and 5 eV, a small sphere of it in water absorbs with its most prominent peak at 1.35 eV, where its cross-section for each volume is 46 μm² per μm³ and ε is −3.3 + 2.1i for the polarisation that absorbs most. The sphere's plasmon needs ε₁ near −3.5 and a small ε₂.", "From 7.62 eV to 8 eV, the highest that is looked at, ε₁ is negative for one polarisation and positive for another, and that is the widest of several such stretches. But to count as hyperbolic it has to be larger in size than ε₂ in both, and no such range is 0.05 eV wide. Within that stretch it comes nearest at 7.88 eV, where ε is −0.83 + 7.4i at 5° from c and 0.36 + 6.3i along b."]}, "run_times": {"this_property": ["Our DFT code, r²SCAN single point with independent-particle optics (12 atoms, 256 k-points, 128-point k-mesh for the optics, 146 bands, k·p interpolation between the k-points): 39 s on 16 vCPUs (AMD EPYC)."]}}